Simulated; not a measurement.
{"formula": "NiCo8S8", "space_group": "Fm-3m", "property": "electric field gradients and quadrupole couplings", "method": {"name": "r²SCAN", "program": "our DFT code", "known_error": "In our tests on 74 crystals, none a known magnet or with a U, 83 quadrupole couplings lay typically 10% from the measured ones, but small ones can be far off, and in four salts with nearly degenerate d orbitals Fe's Mössbauer splittings were mostly 1.6 to 3 times too large."}, "notes": ["The gradients are for atoms at rest. Vzz is the tensor's principal value of largest size. A coupling is the size of eQVzz/h, for the isotope's tabulated quadrupole moment Q (Stone, IAEA, INDC(NDS)-0833, 2021). A site's number counts its element's sites in the structure's order.", "The gradient at Ni is less sure than the known error says. In our repeats of gradients over 0.3 × 10²¹ V/m² that passed our other checks, our DFT code's and VASP's sizes differed by over a quarter at 17 of 48 sites of Ni and 12 of 44 of Ir, against 4% of all others.", "The gradients are those of the magnetic state, whose order, uneven filling of the orbitals or slight distortion can give a site a gradient or an asymmetry that the structure's symmetry forbids. Where it makes a site's atoms differ, the largest is given. An NQR line leaves out the hyperfine field of that order, which would split it."], "caution": "Some of these results are doubtful; see the notes after them.", "structure": {"cell": {"a": 9.811}, "sites": [["Ni", "4a", 0, 0, 0], ["Co", "32f", 0.3737, 0.3737, 0.3737], ["S", "8c", 0.25, 0.25, 0.25], ["S", "24e", 0.2427, 0, 0]], "relaxed_in": "r²SCAN", "starting_structure": "a calculated one from the Open Quantum Materials Database"}, "values": {"sites": {"Ni": {"Vzz_1e21_V_per_m2": 0.3, "asymmetry": 0.0, "isotope": "61Ni", "quadrupole_coupling_size_MHz": 1.18, "highest_NQR_line_MHz": 0.592}, "Co": {"Vzz_1e21_V_per_m2": -3.05, "asymmetry": 0.21, "Vzz_axis": "along ⟨111⟩ (towards a neighbouring S)", "isotope": "59Co", "quadrupole_coupling_size_MHz": 31.0, "highest_NQR_line_MHz": 6.62}, "S1": {"Vzz_1e21_V_per_m2": -0.87, "asymmetry": 0.0, "isotope": "33S", "quadrupole_coupling_size_MHz": 1.45, "highest_NQR_line_MHz": 0.727}, "S2": {"Vzz_1e21_V_per_m2": 0.71, "asymmetry": 0.62, "isotope": "33S", "quadrupole_coupling_size_MHz": 1.2, "highest_NQR_line_MHz": 0.636}}}, "ground_state": {"method": "r²SCAN", "program": "our DFT code", "energy_above_hull_meV_per_atom": 65, "magnetic_order": "antiferromagnetic", "kind_of_order_is_decided_in_this_method": false}, "notes_on_the_results": {"notes": ["By Löwdin's projections, Co's d orbitals hold 7.96 electrons, and dxy + dx²−y² − (dxz + dyz)/2 − dz² is −0.07, with z along the axis of Vzz. These counts move charge from anions to cations, so they compare only between sites with like neighbours, and to about 0.03 electron. A positive imbalance makes Vzz more positive, but uneven p orbitals, which aren't counted, often outweigh it.", "At Ni, S1 and S2, a coarser mesh of k-points may change the gradient by up to a quarter, or by 0.04 × 10²¹ V/m² where it is small.", "The remaining notes are on the crystal's structure and ground state.", "The magnetic order is undecided, since the lowest states are too close to rank with confidence. DFT often gives a metal weak moments that the real one lacks, so this one's may not be real."]}, "run_times": {"this_property": ["Our DFT code, r²SCAN single point with electric field gradients, 2 runs (17 atoms, spin-polarised): 65 s (7×7×7 k-mesh) and 1.7 min (9×9×9 k-mesh) on 16 vCPUs (AMD EPYC).", "Our DFT code, r²SCAN single point (17 atoms, 7×7×7 k-mesh, spin-polarised): 63 s on 16 vCPUs (AMD EPYC).", "Together these used 61 vCPU-minutes."]}}